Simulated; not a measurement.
{"formula": "ZnAl2S4", "space_group": "I-42m", "property": "spin–orbit splittings at the band edges", "method": {"name": "r²SCAN with spin–orbit coupling", "program": "dft", "known_error": "In our tests on 11 semiconductors with no atom heavier than tellurium, r²SCAN's split-off energies were typically 5% under the measured ones (in Carrier and Wei, arXiv:cond-mat/0403409), while its gaps are usually too narrow, and its spin splittings have had only one test against measurement (Sakano et al., arXiv:1205.3005)."}, "notes": ["The bands, and so the gap, were made self-consistent with spin–orbit coupling, with no atom moved.", "Coordinates of k are in the reciprocal axes of the conventional cell.", "The remaining notes are on the crystal's structure and ground state.", "The gap in r²SCAN is typically 20 to 30% too narrow, by our tests."], "structure": {"cell": {"a": 5.182, "c": 10.794}, "sites": [["Zn", "2a", 0, 0, 0], ["Al", "4d", 0, 0.5, 0.25], ["S", "8i", 0.2416, 0.2416, 0.374]], "relaxed_in": "r²SCAN", "starting_structure": "a calculated one from the Alexandria database"}, "values": {"r²SCAN_gap_without_the_coupling_eV": 3.48, "r²SCAN_gap_with_the_coupling_eV": 3.46, "valence_top_at": "Γ", "conduction_bottom_at": "zone-boundary point k = (0, 0, 1)", "valence_spin_splitting_meV": 0, "valence_spin_splitting_coefficient_α_eV_Å": "under 0.05", "conduction_spin_splitting_meV": 0, "conduction_spin_splitting_coefficient_α_eV_Å": "under 0.05"}, "measured": ["Measured on ZnAl2S4 (layered hexagonal): band gap 4.36 eV.", "Measured on ZnAl2S4 (spinel, Fd-3m): band gap 3.42 eV."], "ground_state": {"method": "r²SCAN", "program": "dft", "energy_above_hull_meV_per_atom": 15, "magnetic_order": "none"}, "notes_on_the_results": {"notes": ["Without the coupling, neither edge is a threefold level that lies clear of the other bands, so no split-off energy is given.", "Spins at the valence edge: the band's two branches lie within 1 meV of each other. Near Γ they have no splitting that is linear in k, or one with a coefficient under 0.05 eV Å.", "Spins at the conduction edge: the band's two branches lie within 1 meV of each other. Near the zone-boundary point k = (0, 0, 1) they have no splitting that is linear in k, or one with a coefficient under 0.05 eV Å.", "The remaining notes are on the crystal's structure and ground state.", "The crystal lies 15 meV per atom above another structure of this formula, a measured one (COD 2310489) in space group Fd-3m."]}, "run_times": {"this_property": ["r²SCAN+SOC single point with band energies (7 atoms, 75 k-points, with a search for the band edges over many further k-points): 15 s on 16 vCPUs (AMD EPYC)."]}}